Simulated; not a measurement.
{"formula": "Al2S2ICl", "space_group": "Cm", "property": "relaxed structure and formation energy", "method": {"name": "r²SCAN+rVV10", "program": "dft", "known_error": "On crystals of molecules or chains in our tests, it missed measured formation enthalpies by 0.07 eV per atom and volumes by 3% on average. Its competing phases and elements may have used any of our builds. Put on one zero, their energies agreed within 0.13 meV per atom in nine of ten, but about one magnetic run in fifty ended in another state."}, "notes": ["A learned potential took the relaxation's first steps, and DFT finished it. No distortion of lower symmetry was looked for, except any that an order of spins or orbitals brings, so the crystal may be unstable against one.", "The values with spin–orbit coupling rest on a further run, with no atom moved. All the others leave it out.", "The hull is built from a list of measured and predicted phases of these elements, in the same method. Most of those were relaxed by a learned potential and then loosely by DFT, which in a few left the potential's cell as it was.", "A label such as Al1 counts that element's sites, in the structure's order.", "Our list of phases has no other structure of this formula, so none was compared.", "The gap in r²SCAN+rVV10 is typically 20 to 30% too narrow, by our tests."], "caution": "Some of these results are doubtful; see the notes after them.", "values": {"formation_energy_eV_per_atom": -1.237, "energy_above_hull_meV_per_atom": 46, "cohesive_energy_eV_per_atom": 3.97, "band_gap_eV": 2.28, "gap_is_direct": true, "least_direct_gap_eV": 2.28, "density_g_per_cm3": 2.82, "volume_Å3_per_atom": 27.57, "magnetic_order": "none", "formation_energy_with_spin_orbit_eV_per_atom": -1.233, "band_gap_with_spin_orbit_eV": 2.22, "least_direct_gap_with_spin_orbit_eV": 2.23, "dimensions_of_bonding": 1, "is_polar": true, "nearest_neighbours_Å": {"Al–Cl": 2.1, "Al–S": 2.3, "Al–I": 2.46}, "neighbours": {"Al1": "1 Cl at 2.10 Å and 3 S (2 at 2.30 and 1 at 2.33 Å) [AlClS₃ tetrahedron, angles 96 to 118°]", "Al2": "3 S (2 at 2.30 and 1 at 2.31 Å) and 1 I at 2.46 Å [AlS₃I tetrahedron, angles 97 to 118°]", "S1": "3 Al (2 at 2.30 and 1 at 2.31 Å)", "S2": "3 Al (2 at 2.30 and 1 at 2.33 Å)", "I": "1 Al at 2.46 Å", "Cl": "1 Al at 2.10 Å"}, "shortest_distances_of_other_pairs_Å": {"Al–Al": 3.07}, "lowest_mixture_of_other_formulas": [{"formula": "AlSI", "space_group": "Pca2_1", "share_of_atoms": 0.5, "formation_energy_eV_per_atom": -1.04, "structure_is_from": "Alexandria"}, {"formula": "Al2S3", "space_group": "I4_1/amd", "share_of_atoms": 0.278, "formation_energy_eV_per_atom": -1.26, "structure_is_from": "the Materials Project"}, {"formula": "AlCl3", "space_group": "C2/m", "share_of_atoms": 0.222, "formation_energy_eV_per_atom": -1.856, "structure_is_from": "the Materials Project"}], "energy_above_that_mixture_meV_per_atom": 46}, "structure": {"cell": {"a": 14.217, "b": 3.743, "c": 6.861, "beta": 115.02}, "sites": [["Al", "2a", 0, 0, 0], ["Al", "2a", 0.3518, 0, 0.09], ["S", "2a", 0.5302, 0, 0.2134], ["S", "2a", 0.8198, 0, 0.8758], ["I", "2a", 0.2875, 0, 0.3719], ["Cl", "2a", 0.0608, 0, 0.7693]], "relaxed_in": "r²SCAN+rVV10", "before_relaxation": {"source": "a calculated one from the Open Quantum Materials Database", "space_group": "Cm", "cell": {"a": 14.922, "b": 3.761, "c": 7.021, "beta": 99.69}, "sites": [["Al", "2a", 0, 0, 0], ["Al", "2a", 0.3538, 0, 0.1076], ["S", "2a", 0.5111, 0, 0.196], ["S", "2a", 0.8429, 0, 0.91], ["I", "2a", 0.2592, 0, 0.3653], ["Cl", "2a", 0.0799, 0, 0.7808]]}}, "notes_on_the_results": {"notes": ["The crystal's relaxation moved far from the starting structure.", "Through its 3 S and 1 Cl, Al1 shares edges with 2 Al, and corners with 2 Al (Al–S–Al 109°). Through its 3 S and 1 I, Al2 shares edges with 2 Al, and corners with 2 Al (Al–S–Al 109°).", "The strongest bonds, judged by their lengths, form chains, and the shortest contact between those is Al–Cl at 3.78 Å.", "The formation energy is relative to fcc Al, orthorhombic S₈, solid I₂ and Cl₂ molecules.", "No moments survive from a start with parallel spins.", "The band gap is direct, at the zone-boundary point k = (1, 0, 0). The conduction bands are as low at a point near k = (0.49, 0, 0.05), to within 0.01 eV. Here k is in the reciprocal axes of the conventional cell."]}, "run_times": {"relaxation_and_ground_state": ["The learned potential PET-MAD, first guess at the structure, which DFT may not use (6 atoms): 12 s on 4 vCPUs (AMD EPYC).", "r²SCAN+rVV10 single point, 2 runs (6 atoms): 7 s (48 k-points) and 12 s (60 k-points, spin-polarised) on 4 vCPUs.", "r²SCAN+rVV10 relaxation, 2 runs (6 atoms, 60 k-points): 9 s (2 steps) and 27 s (12 steps) on 4 vCPUs (Intel Xeon).", "r²SCAN+rVV10 relaxation (6 atoms, 240 k-points, 2 steps): 13 s on 16 vCPUs (Intel Xeon).", "r²SCAN+rVV10 single point with band energies, 3 runs (6 atoms, 60 k-points): from 9 s (bands at 112 k-points) to 10 s (bands at 27 k-points) on 4 vCPUs, summing to 28 s.", "r²SCAN+rVV10+SOC single point with band energies (6 atoms, 48 k-points, bands at 10 k-points): 7 s on 16 vCPUs (Intel Xeon).", "Together these used 12 vCPU-minutes."]}}